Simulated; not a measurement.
{"material": "amorphous SiO₂/largely crystalline HfO₂ with an oxide layer of Sm", "family": "dipole layers between amorphous silica and largely crystalline hafnia", "design": {"dopant": "Sm", "codopant": null, "share": 50}, "added_cations_1e14_per_cm2": {"Sm": 7.26}, "method": "Learned potentials made this structure. NEP89 quenched the two films, and PET-MAD relaxed them, and then, with every mass set to 25 u, melted the middle of the stack at 5000 K, held it at 3200 K for 4.5 ps, cooled it to 1400 K in 9 ps and then to 100 K, and relaxed it. r²SCAN in our DFT code at 500 eV (PAW, Γ point, dipole correction) then relaxed it for up to 12 steps, towards 0.12 eV/Å. Atoms tagged 0 stayed where the potentials put them, and those tagged 2 moved as one body. The undoped stacks' and crystalline oxides' values were calculated beforehand in our DFT code, with the same PAW files. A threshold shift is the vacuum step of a blank, which is the same stack with a layer of HfO₂, less this stack's. The learned potential is poor for open 4f shells, so it melted Y in place of Sm, and only the DFT relaxation tells the two apart. There Sm is trivalent, with its 4f electrons held in the core, so their levels are left out of the gap.", "check_against_measurements": "This method missed its check: for six elements, differences between mean shifts were 0.32 V off, where 0.25 was allowed and predicting no change gives 0.44. That supports a large change's direction, and not its size. The other quantities are unchecked. No measured shift was compared for Sm.", "limits": "There is no silicon channel, gate metal or fixed charge, and the layer was put at the interface by hand. The potentials have no explicit long-range electrostatics. PET-MAD's energies favour large dipoles more than r²SCAN's do, so it probably exaggerates differences between layers. The slab's free faces can set its gap. The melt's height is fixed by an assumed volume for each oxide, which the added thickness mostly repeats.", "note": "This is one small glass. Its step scatters from glass to glass by 0.6 to 1.2 V, depending on the layer, so only the mean of many is a prediction. A state's shares are as our DFT code divides it among the atoms, and another division would give other shares.", "caution": "Some of these results are doubtful; see the notes after them.", "zero_of_the_shifts": "The blank only adds HfO₂ to HfO₂, which should shift nothing, yet its vacuum step lies 0.26 ± 0.05 V from that of the stack with no layer, for an unknown cause. So the zero of these shifts is unsure by about that much, and those from the blank were mostly more negative than the measured ones.", "threshold_shift_of_all_cells_V": {"mean": -0.612, "standard_error": 0.08, "cells": 127, "mean_from_the_stack_with_no_layer": -0.344}, "r2SCAN": {"vacuum_step_hafnia_less_silica_eV": -0.97, "slab_gap_eV": 4.272, "highest_filled_state_shares": {"O": 0.96, "Si": 0.01, "Hf": 0.02, "Sm": 0.01}, "lowest_empty_state_shares": {"O": 0.6, "Si": 0.08, "Hf": 0.04, "Sm": 0.28}, "threshold_shift_V": -0.029, "largest_force_left_eV_per_angstrom": 0.066, "dopants": {"Sm": {"effective_coordination_number": 5.49, "oxygen_bond_angstrom": 2.334, "share_of_its_oxygens_on_Si": 0.61, "share_of_its_oxygens_on_Hf": 0.52}}, "Si_O_Si_bridges": 39, "oxygens_on_one_Si": 19, "O_O_bonds": 0}, "structure_from_the_learned_potentials": {"cell_angstrom": [10.5, 10.5, 30.0], "elements": "O O Si Si Si Si O Si O O O Si O O O O O O O O Si Si Si Si O O O O O O O Si O O O O O O Si O Si O O O Si Si Si Si O O Si Si Si O O O Si O O O O O O Si Si Si O O O O O O Hf O O O Hf O Hf O O Hf Hf O Hf O O O O Hf O Hf Hf O O O O O O O O O O O O O O O O Hf O O Hf Hf O Hf O O O O Hf Hf Hf O Hf Hf Hf Hf O O O O O O Hf O O O O Hf Hf O O Hf Sm O O O O Sm O Sm Sm O O Sm O Sm O Sm O O O Sm", "tags": "01000011111001110101001001000010001001101101101111101111101100010011000011211122222122212221112211222121211111121222211212121221121122211211212111111111111111111111", "positions_angstrom": [[1.488, 1.186, 7.239], [3.616, 1.186, 10.462], [5.208, 3.607, 6.583], [2.001, 6.512, 8.804], [0.108, 1.765, 7.933], [2.524, 10.424, 7.013], [0.311, 3.665, 11.409], [8.16, 0.603, 11.878], [1.928, 3.175, 17.013], [1.327, 1.51, 15.054], [7.32, 2.019, 12.439], [10.142, 4.735, 8.233], [2.964, 9.984, 8.532], [1.23, 8.522, 12.453], [3.119, 10.484, 12.926], [3.918, 2.611, 12.589], [0.076, 7.246, 5.439], [10.264, 9.224, 15.15], [6.92, 10.474, 6.451], [5.325, 9.04, 16.782], [5.449, 0.636, 6.785], [6.545, 5.991, 6.724], [7.134, 3.56, 11.787], [3.738, 6.014, 6.448], [5.057, 3.62, 8.199], [6.663, 3.78, 10.266], [7.717, 6.801, 5.968], [5.443, 2.107, 6.106], [2.614, 6.814, 5.615], [1.752, 9.341, 6.081], [2.067, 7.182, 10.26], [5.653, 4.68, 9.262], [9.348, 0.839, 7.424], [1.266, 7.563, 7.808], [5.353, 9.654, 10.192], [9.539, 5.99, 7.412], [3.376, 6.123, 8.033], [2.758, 8.062, 15.543], [9.741, 4.85, 11.12], [9.103, 8.836, 6.554], [3.172, 1.31, 12.025], [0.412, 1.79, 9.498], [10.342, 3.314, 7.453], [9.737, 1.114, 11.691], [7.314, 6.636, 17.418], [9.23, 7.217, 6.368], [2.572, 1.909, 16.108], [8.831, 10.004, 15.058], [4.602, 5.261, 10.327], [9.239, 4.633, 9.589], [0.325, 2.103, 11.051], [4.172, 0.146, 9.41], [6.071, 9.658, 15.485], [8.463, 4.501, 12.074], [10.413, 6.263, 11.516], [6.282, 0.758, 15.73], [1.33, 7.08, 11.734], [7.96, 9.428, 8.648], [1.57, 1.586, 11.92], [7.552, 0.991, 10.274], [6.523, 4.466, 6.157], [3.907, 4.44, 6.02], [3.986, 0.092, 6.265], [7.03, 9.967, 9.988], [1.427, 7.761, 6.191], [8.323, 10.082, 7.222], [9.014, 3.127, 17.522], [6.094, 4.148, 12.891], [5.176, 6.732, 6.258], [1.083, 5.178, 8.844], [6.45, 5.825, 8.375], [5.37, 0.556, 8.405], [7.434, 1.452, 20.44], [5.88, 6.298, 16.636], [7.44, 4.296, 22.738], [5.682, 8.214, 20.376], [4.127, 1.661, 20.464], [9.114, 5.598, 20.813], [7.441, 8.077, 24.117], [0.445, 6.83, 22.536], [3.94, 4.302, 22.748], [5.691, 5.412, 23.022], [3.938, 8.08, 24.123], [0.379, 0.542, 18.922], [5.691, 0.168, 23.03], [0.44, 4.301, 22.748], [9.19, 1.531, 24.51], [5.739, 0.309, 20.915], [2.189, 1.536, 24.518], [3.94, 2.832, 24.141], [5.69, 1.533, 24.508], [9.353, 4.44, 19.109], [3.809, 7.17, 20.395], [2.183, 0.841, 20.747], [2.19, 9.228, 24.554], [2.19, 3.98, 24.561], [6.168, 3.242, 17.959], [8.436, 6.379, 16.295], [9.187, 3.976, 24.559], [0.443, 9.555, 22.738], [3.933, 1.582, 22.555], [5.669, 5.673, 20.902], [2.189, 6.785, 24.501], [2.322, 0.645, 17.159], [7.439, 1.578, 22.552], [4.094, 5.818, 18.704], [3.956, 2.269, 15.466], [0.682, 3.4, 19.419], [4.909, 6.362, 13.861], [7.328, 2.155, 16.861], [5.296, 9.458, 14.124], [3.928, 6.831, 22.537], [7.49, 7.082, 20.414], [0.442, 8.078, 24.122], [5.692, 9.224, 24.549], [2.19, 0.174, 23.035], [7.44, 9.551, 22.731], [0.25, 5.78, 18.467], [3.792, 8.341, 18.545], [3.939, 9.555, 22.738], [2.193, 9.96, 18.9], [0.44, 2.831, 24.142], [2.147, 4.664, 18.541], [9.192, 6.781, 24.49], [0.202, 1.715, 20.489], [9.19, 5.412, 23.022], [2.19, 5.418, 23.026], [5.725, 9.538, 18.822], [8.975, 8.239, 20.443], [5.693, 3.978, 24.56], [7.2, 7.975, 18.328], [4.133, 0.326, 18.988], [5.688, 6.784, 24.488], [0.442, 1.583, 22.555], [7.44, 2.829, 24.138], [2.246, 5.766, 20.575], [9.147, 0.462, 20.977], [9.189, 9.221, 24.548], [8.875, 2.87, 20.296], [5.42, 4.349, 19.354], [9.192, 0.168, 23.031], [3.595, 3.358, 19.451], [7.439, 6.824, 22.534], [3.971, 7.19, 16.92], [0.408, 7.345, 20.262], [8.895, 0.796, 16.069], [0.967, 8.489, 18.204], [5.86, 2.84, 20.631], [2.329, 5.98, 16.948], [0.129, 1.653, 17.08], [2.394, 6.286, 12.659], [4.056, 4.908, 12.328], [0.777, 10.464, 13.464], [7.467, 5.564, 18.734], [7.589, 9.027, 15.41], [3.597, 8.228, 13.568], [2.316, 8.551, 20.555], [0.618, 7.378, 16.516], [7.074, 0.626, 18.583], [6.736, 5.483, 14.702], [7.693, 9.522, 11.472], [8.729, 0.093, 13.529], [6.893, 3.378, 15.312], [5.55, 2.078, 14.108]]}, "structure_after_r2SCAN": {"cell_angstrom": [10.5, 10.5, 30.0], "elements": "O O Si Si Si Si O Si O O O Si O O O O O O O O Si Si Si Si O O O O O O O Si O O O O O O Si O Si O O O Si Si Si Si O O Si Si Si O O O Si O O O O O O Si Si Si O O O O O O Hf O O O Hf O Hf O O Hf Hf O Hf O O O O Hf O Hf Hf O O O O O O O O O O O O O O O O Hf O O Hf Hf O Hf O O O O Hf Hf Hf O Hf Hf Hf Hf O O O O O O Hf O O O O Hf Hf O O Hf Sm O O O O Sm O Sm Sm O O Sm O Sm O Sm O O O Sm", "tags": "01000011111001110101001001000010001001101101101111101111101100010011000011211122222122212221112211222121211111121222211212121221121122211211212111111111111111111111", "positions_angstrom": [[1.488, 1.186, 7.239], [3.579, 1.191, 10.43], [5.208, 3.607, 6.583], [2.001, 6.512, 8.804], [0.108, 1.765, 7.933], [2.524, 10.424, 7.013], [0.132, 3.653, 11.436], [8.065, 0.598, 11.867], [1.818, 3.166, 17.04], [1.165, 1.549, 15.069], [7.286, 2.038, 12.394], [10.142, 4.735, 8.233], [2.964, 9.984, 8.532], [1.1, 8.531, 12.382], [3.014, 10.5, 12.868], [3.802, 2.589, 12.557], [0.076, 7.246, 5.439], [10.036, 9.207, 15.134], [6.92, 10.474, 6.451], [5.097, 8.949, 16.787], [5.449, 0.636, 6.785], [6.545, 5.991, 6.724], [7.041, 3.567, 11.787], [3.738, 6.014, 6.448], [5.057, 3.62, 8.199], [6.638, 3.762, 10.244], [7.717, 6.801, 5.968], [5.443, 2.107, 6.106], [2.614, 6.814, 5.615], [1.752, 9.341, 6.081], [2.037, 7.146, 10.279], [5.653, 4.68, 9.262], [9.348, 0.839, 7.424], [1.266, 7.563, 7.808], [5.325, 9.639, 10.177], [9.539, 5.99, 7.412], [3.376, 6.123, 8.033], [2.603, 8.004, 15.56], [9.609, 4.868, 11.098], [9.103, 8.836, 6.554], [3.062, 1.312, 11.967], [0.331, 1.782, 9.505], [10.342, 3.314, 7.453], [9.661, 1.072, 11.708], [7.094, 6.6, 17.465], [9.23, 7.217, 6.368], [2.421, 1.89, 16.128], [8.616, 10.003, 15.065], [4.585, 5.278, 10.29], [9.191, 4.627, 9.552], [0.205, 2.102, 11.049], [4.172, 0.146, 9.41], [5.877, 9.651, 15.568], [8.326, 4.58, 12.059], [10.281, 6.289, 11.445], [6.042, 0.71, 15.958], [1.206, 7.076, 11.712], [7.96, 9.428, 8.648], [1.482, 1.625, 11.865], [7.486, 0.983, 10.249], [6.523, 4.466, 6.157], [3.907, 4.44, 6.02], [3.986, 0.092, 6.265], [7.0, 9.953, 9.965], [1.427, 7.761, 6.191], [8.323, 10.082, 7.222], [8.751, 3.187, 17.532], [5.976, 4.096, 12.87], [5.176, 6.732, 6.258], [1.083, 5.178, 8.844], [6.45, 5.825, 8.375], [5.37, 0.556, 8.405], [7.198, 1.414, 20.494], [5.693, 6.248, 16.65], [7.191, 4.267, 22.782], [5.427, 8.185, 20.418], [3.884, 1.621, 20.506], [8.857, 5.569, 20.851], [7.192, 8.048, 24.161], [0.196, 6.802, 22.579], [3.691, 4.273, 22.791], [5.442, 5.384, 23.065], [3.69, 8.051, 24.166], [0.174, 0.47, 18.969], [5.442, 0.14, 23.073], [0.192, 4.272, 22.791], [8.941, 1.502, 24.554], [5.498, 0.271, 20.957], [1.94, 1.507, 24.561], [3.691, 2.803, 24.185], [5.442, 1.504, 24.551], [9.116, 4.411, 19.151], [3.574, 7.14, 20.435], [1.952, 0.813, 20.791], [1.942, 9.199, 24.598], [1.941, 3.952, 24.604], [5.898, 3.254, 17.968], [8.281, 6.384, 16.394], [8.938, 3.948, 24.603], [0.194, 9.526, 22.781], [3.684, 1.554, 22.598], [5.423, 5.64, 20.948], [1.94, 6.757, 24.544], [2.162, 0.608, 17.157], [7.19, 1.55, 22.596], [3.872, 5.79, 18.744], [3.79, 2.251, 15.455], [0.439, 3.31, 19.379], [4.821, 6.385, 13.812], [7.087, 2.161, 16.921], [5.157, 9.67, 14.149], [3.679, 6.802, 22.58], [7.214, 7.033, 20.461], [0.193, 8.049, 24.166], [5.444, 9.195, 24.593], [1.942, 0.145, 23.079], [7.192, 9.522, 22.775], [0.035, 5.722, 18.506], [3.569, 8.304, 18.57], [3.69, 9.526, 22.781], [1.988, 9.924, 18.91], [0.191, 2.802, 24.186], [1.929, 4.624, 18.578], [8.943, 6.752, 24.533], [-0.03, 1.654, 20.525], [8.941, 5.383, 23.065], [1.941, 5.389, 23.07], [5.496, 9.509, 18.868], [8.648, 8.24, 20.488], [5.444, 3.949, 24.604], [6.937, 7.937, 18.363], [3.914, 0.3, 19.02], [5.44, 6.755, 24.532], [0.193, 1.554, 22.598], [7.191, 2.8, 24.182], [2.029, 5.723, 20.626], [8.916, 0.43, 21.02], [8.94, 9.193, 24.591], [8.644, 2.818, 20.296], [5.168, 4.309, 19.404], [8.943, 0.139, 23.074], [3.35, 3.324, 19.518], [7.19, 6.796, 22.577], [3.77, 7.131, 16.965], [0.143, 7.353, 20.294], [8.665, 0.784, 16.073], [0.768, 8.459, 18.211], [5.624, 2.798, 20.654], [2.13, 5.915, 16.977], [-0.07, 1.694, 17.131], [2.166, 6.257, 12.71], [3.897, 4.891, 12.304], [0.607, 10.481, 13.468], [7.237, 5.529, 18.77], [7.382, 9.01, 15.42], [3.471, 8.242, 13.562], [2.118, 8.551, 20.588], [0.338, 7.285, 16.504], [6.85, 0.596, 18.651], [6.662, 5.447, 14.681], [7.644, 9.508, 11.444], [8.503, 0.104, 13.536], [6.724, 3.282, 15.304], [5.407, 1.849, 14.071]]}, "notes_on_the_results": {"known_limit": "Where our DFT code holds a lanthanide's 4f shell in the core, it uses pslibrary's PAW files with an added f projector. That projector was set by agreement with VASP, so a repeat in VASP isn't wholly independent. "}, "run_times": ["melt and quench of 2 cells with the learned potential PET-MAD, 64 runs (164 atoms): 2,172 to 5,386 s each on 4 vCPUs (AMD EPYC, Intel Xeon).", "r²SCAN relaxation in our DFT code, 128 runs (164 atoms): 154 to 1,190 s each on 16 vCPUs (AMD EPYC, Intel Xeon).", "HSE06 single point in our DFT code, 4 runs (164 atoms): 457 to 624 s each on 16 vCPUs (AMD EPYC)."]}